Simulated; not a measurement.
{"series": "A free film of a compound in the phase monoclinic (P2₁/c) with (110) faces, 6 layers of cations thick, at its crystal's own lattice, bare", "what_changes": "the compound", "about": "These values are gathered from the members' own records, and the series may have further members that aren't given here. A pair of members is compared in the methods that have both. The methods disagree on it if two put it in opposite orders, each by more than any stated margin, and it's otherwise too close to tell if one is within that margin. Signs are counted likewise. A percentage is null where the mean size is within the margin. Agreement between methods doesn't show that they're right.", "quantities": [{"quantity": "the mean surface energy of its two faces, in J/m²", "methods_and_checks": ["Single points, in VASP unless another code is named, on r²SCAN+rVV10 structures that the learned potential PET-MAD searched, at 0 K with static nuclei. One-shot HSE06 is HSE06's energy and levels on r²SCAN+rVV10's orbitals, without self-consistency. r²SCAN+rVV10's bare surface energies, as means over Wulff shapes, against 17 measured on oxides, nearly all by calorimetry on powders: 28% off on average (our mark is 25%), and 7 are too large in size; the changes between them are 79% off (mark 50%), and 37 of 49 go the right way. This missed our marks. The measurements disagree too: monoclinic ZrO2 has 3.45 J/m² by its heat of solution (Radha et al., 2009), and 1.93 by that of adsorbing water (Drazin and Castro, 2015). r²SCAN+rVV10's shifts of the outer atoms, against 18 from diffraction on TiO2, Al2O3, MgO and ZnO: 64% off on average (our mark is 40%), and 12 are too large in size; 16 of 18 have the right sign. This missed our marks. A search with twice the effort, from another seed, found a lower form, by over 0.02 J/m², in 0 of 40 bare films that keep their phase. The largest gain was 0.00 J/m², or 0% of their mean surface energy. The records give the forms so found, but a film with no such start may have missed as much."], "members": [{"member": "HfO2", "r²SCAN+rVV10": 1.887, "r²SCAN": 1.652, "PBEsol": 1.519, "LDA": 1.709, "one-shot HSE06": 1.505, "HSE06": 1.5}, {"member": "ZrO2", "r²SCAN+rVV10": 1.697, "r²SCAN": 1.48, "PBEsol": 1.361, "LDA": 1.553, "one-shot HSE06": 1.363, "HSE06": 1.361}, {"member": "Hf0.5Zr0.5O2", "r²SCAN+rVV10": 1.79, "r²SCAN": 1.564, "PBEsol": 1.44, "LDA": 1.631, "one-shot HSE06": 1.433, "HSE06": 1.429}], "agreement": {"margin": 0.02, "all methods": {"on_each_member's_sign": {"agree": 3, "disagree": 0}, "on_each_pair's_order": {"agree": 3, "disagree": 0}}, "r²SCAN against r²SCAN+rVV10": {"on_each_member's_sign": {"agree": 3, "disagree": 0}, "on_each_pair's_order": {"agree": 3, "disagree": 0}, "mean_difference": -0.226, "mean_absolute_difference_as_percent_of_the_mean_size": 12.6, "mean_absolute_difference_in_changes_between_members_as_percent_of_their_mean_size": 9.5}, "PBEsol against r²SCAN+rVV10": {"on_each_member's_sign": {"agree": 3, "disagree": 0}, "on_each_pair's_order": {"agree": 3, "disagree": 0}, "mean_difference": -0.351, "mean_absolute_difference_as_percent_of_the_mean_size": 19.6, "mean_absolute_difference_in_changes_between_members_as_percent_of_their_mean_size": 16.8}, "LDA against r²SCAN+rVV10": {"on_each_member's_sign": {"agree": 3, "disagree": 0}, "on_each_pair's_order": {"agree": 3, "disagree": 0}, "mean_difference": -0.16, "mean_absolute_difference_as_percent_of_the_mean_size": 9.0, "mean_absolute_difference_in_changes_between_members_as_percent_of_their_mean_size": 17.9}, "one-shot HSE06 against r²SCAN+rVV10": {"on_each_member's_sign": {"agree": 3, "disagree": 0}, "on_each_pair's_order": {"agree": 3, "disagree": 0}, "mean_difference": -0.358, "mean_absolute_difference_as_percent_of_the_mean_size": 20.0, "mean_absolute_difference_in_changes_between_members_as_percent_of_their_mean_size": 25.3}, "HSE06 against r²SCAN+rVV10": {"on_each_member's_sign": {"agree": 3, "disagree": 0}, "on_each_pair's_order": {"agree": 3, "disagree": 0}, "mean_difference": -0.361, "mean_absolute_difference_as_percent_of_the_mean_size": 20.2, "mean_absolute_difference_in_changes_between_members_as_percent_of_their_mean_size": 26.8}}}, {"quantity": "the film's energy over the compound's usual crystal, in meV per cation", "methods_and_checks": ["Single points, in VASP unless another code is named, on r²SCAN+rVV10 structures that the learned potential PET-MAD searched, at 0 K with static nuclei. One-shot HSE06 is HSE06's energy and levels on r²SCAN+rVV10's orbitals, without self-consistency. r²SCAN+rVV10's bare surface energies, as means over Wulff shapes, against 17 measured on oxides, nearly all by calorimetry on powders: 28% off on average (our mark is 25%), and 7 are too large in size; the changes between them are 79% off (mark 50%), and 37 of 49 go the right way. This missed our marks. The measurements disagree too: monoclinic ZrO2 has 3.45 J/m² by its heat of solution (Radha et al., 2009), and 1.93 by that of adsorbing water (Drazin and Castro, 2015). r²SCAN+rVV10's shifts of the outer atoms, against 18 from diffraction on TiO2, Al2O3, MgO and ZnO: 64% off on average (our mark is 40%), and 12 are too large in size; 16 of 18 have the right sign. This missed our marks. A search with twice the effort, from another seed, found a lower form, by over 0.02 J/m², in 0 of 40 bare films that keep their phase. The largest gain was 0.00 J/m², or 0% of their mean surface energy. The records give the forms so found, but a film with no such start may have missed as much."], "members": [{"member": "HfO2", "r²SCAN+rVV10": 743.5, "r²SCAN": 650.7, "PBEsol": 598.5, "LDA": 673.2, "one-shot HSE06": 593.1, "HSE06": 590.8}, {"member": "ZrO2", "r²SCAN+rVV10": 680.4, "r²SCAN": 593.3, "PBEsol": 545.8, "LDA": 622.7, "one-shot HSE06": 546.2, "HSE06": 545.5}, {"member": "Hf0.5Zr0.5O2", "r²SCAN+rVV10": 711.9, "r²SCAN": 621.8, "PBEsol": 572.1, "LDA": 648.2, "one-shot HSE06": 569.4, "HSE06": 567.8}], "agreement": {"margin": 3.0, "all methods": {"on_each_member's_sign": {"agree": 3, "disagree": 0}, "on_each_pair's_order": {"agree": 3, "disagree": 0}}, "r²SCAN against r²SCAN+rVV10": {"on_each_member's_sign": {"agree": 3, "disagree": 0}, "on_each_pair's_order": {"agree": 3, "disagree": 0}, "mean_difference": -90.0, "mean_absolute_difference_as_percent_of_the_mean_size": 12.6, "mean_absolute_difference_in_changes_between_members_as_percent_of_their_mean_size": 9.0}, "PBEsol against r²SCAN+rVV10": {"on_each_member's_sign": {"agree": 3, "disagree": 0}, "on_each_pair's_order": {"agree": 3, "disagree": 0}, "mean_difference": -140.0, "mean_absolute_difference_as_percent_of_the_mean_size": 19.6, "mean_absolute_difference_in_changes_between_members_as_percent_of_their_mean_size": 16.5}, "LDA against r²SCAN+rVV10": {"on_each_member's_sign": {"agree": 3, "disagree": 0}, "on_each_pair's_order": {"agree": 3, "disagree": 0}, "mean_difference": -63.9, "mean_absolute_difference_as_percent_of_the_mean_size": 9.0, "mean_absolute_difference_in_changes_between_members_as_percent_of_their_mean_size": 20.0}, "one-shot HSE06 against r²SCAN+rVV10": {"on_each_member's_sign": {"agree": 3, "disagree": 0}, "on_each_pair's_order": {"agree": 3, "disagree": 0}, "mean_difference": -142.0, "mean_absolute_difference_as_percent_of_the_mean_size": 20.0, "mean_absolute_difference_in_changes_between_members_as_percent_of_their_mean_size": 25.7}, "HSE06 against r²SCAN+rVV10": {"on_each_member's_sign": {"agree": 3, "disagree": 0}, "on_each_pair's_order": {"agree": 3, "disagree": 0}, "mean_difference": -144.0, "mean_absolute_difference_as_percent_of_the_mean_size": 20.2, "mean_absolute_difference_in_changes_between_members_as_percent_of_their_mean_size": 28.2}}}, {"quantity": "the film's gap, in eV", "methods_and_checks": ["Single points, in VASP unless another code is named, on r²SCAN+rVV10 structures that the learned potential PET-MAD searched, at 0 K with static nuclei. One-shot HSE06 is HSE06's energy and levels on r²SCAN+rVV10's orbitals, without self-consistency. The crystals' ionisation energies in HSE06, one-shot or self-consistent, against 9 from photoemission on oxides and GaN: 7% off on average (our mark is 10%), and 3 are too large in size; the changes between them are 71% off (mark 50%), and 24 of 27 go the right way. This missed our marks. A search with twice the effort, from another seed, found a lower form, by over 0.02 J/m², in 0 of 40 bare films that keep their phase. The largest gain was 0.00 J/m², or 0% of their mean surface energy. The records give the forms so found, but a film with no such start may have missed as much. One-shot gaps are wider than self-consistent ones by 10% in TiO2, 32% in CeO2, and within 5% of them in our other compounds that had both."], "members": [{"member": "HfO2", "r²SCAN+rVV10": 4.32, "one-shot HSE06": 5.33, "HSE06": 5.2}, {"member": "ZrO2", "r²SCAN+rVV10": 4.19, "one-shot HSE06": 5.33, "HSE06": 5.2}, {"member": "Hf0.5Zr0.5O2", "r²SCAN+rVV10": 4.18, "one-shot HSE06": 5.28, "HSE06": 5.12}], "agreement": {"margin": 0.05, "all methods": {"on_each_member's_sign": {"agree": 3, "disagree": 0}, "on_each_pair's_order": {"agree": 0, "disagree": 0, "too_close_to_tell": 3}}, "one-shot HSE06 against r²SCAN+rVV10": {"on_each_member's_sign": {"agree": 3, "disagree": 0}, "on_each_pair's_order": {"agree": 0, "disagree": 0, "too_close_to_tell": 3}, "mean_difference": 1.08, "mean_absolute_difference_as_percent_of_the_mean_size": 25.6, "mean_absolute_difference_in_changes_between_members_as_percent_of_their_mean_size": 92.9}, "HSE06 against r²SCAN+rVV10": {"on_each_member's_sign": {"agree": 3, "disagree": 0}, "on_each_pair's_order": {"agree": 1, "disagree": 0, "too_close_to_tell": 2}, "mean_difference": 0.943, "mean_absolute_difference_as_percent_of_the_mean_size": 22.3, "mean_absolute_difference_in_changes_between_members_as_percent_of_their_mean_size": 92.9}}}, {"quantity": "the crystal's ionisation energy through the film's faces, as their mean, in eV", "methods_and_checks": ["Single points, in VASP unless another code is named, on r²SCAN+rVV10 structures that the learned potential PET-MAD searched, at 0 K with static nuclei. One-shot HSE06 is HSE06's energy and levels on r²SCAN+rVV10's orbitals, without self-consistency. The crystals' ionisation energies in HSE06, one-shot or self-consistent, against 9 from photoemission on oxides and GaN: 7% off on average (our mark is 10%), and 3 are too large in size; the changes between them are 71% off (mark 50%), and 24 of 27 go the right way. This missed our marks. A search with twice the effort, from another seed, found a lower form, by over 0.02 J/m², in 0 of 40 bare films that keep their phase. The largest gain was 0.00 J/m², or 0% of their mean surface energy. The records give the forms so found, but a film with no such start may have missed as much. One-shot gaps are wider than self-consistent ones by 10% in TiO2, 32% in CeO2, and within 5% of them in our other compounds that had both."], "members": [{"member": "HfO2", "r²SCAN+rVV10": 6.17, "one-shot HSE06": 6.91, "HSE06": 6.84}, {"member": "ZrO2", "r²SCAN+rVV10": 6.06, "one-shot HSE06": 6.8, "HSE06": 6.72}, {"member": "Hf0.5Zr0.5O2", "r²SCAN+rVV10": 6.12, "one-shot HSE06": 6.85, "HSE06": 6.77}], "agreement": {"margin": 0.05, "all methods": {"on_each_member's_sign": {"agree": 3, "disagree": 0}, "on_each_pair's_order": {"agree": 1, "disagree": 0, "too_close_to_tell": 2}}, "one-shot HSE06 against r²SCAN+rVV10": {"on_each_member's_sign": {"agree": 3, "disagree": 0}, "on_each_pair's_order": {"agree": 1, "disagree": 0, "too_close_to_tell": 2}, "mean_difference": 0.737, "mean_absolute_difference_as_percent_of_the_mean_size": 12.0, "mean_absolute_difference_in_changes_between_members_as_percent_of_their_mean_size": 9.1}, "HSE06 against r²SCAN+rVV10": {"on_each_member's_sign": {"agree": 3, "disagree": 0}, "on_each_pair's_order": {"agree": 1, "disagree": 0, "too_close_to_tell": 2}, "mean_difference": 0.66, "mean_absolute_difference_as_percent_of_the_mean_size": 10.8, "mean_absolute_difference_in_changes_between_members_as_percent_of_their_mean_size": 18.2}}}, {"quantity": "the mean surface stress, in N/m", "methods_and_checks": ["Single points, in VASP unless another code is named, on r²SCAN+rVV10 structures that the learned potential PET-MAD searched, at 0 K with static nuclei. One-shot HSE06 is HSE06's energy and levels on r²SCAN+rVV10's orbitals, without self-consistency. It hasn't been checked against measurements. A search with twice the effort, from another seed, found a lower form, by over 0.02 J/m², in 0 of 40 bare films that keep their phase. The largest gain was 0.00 J/m², or 0% of their mean surface energy. The records give the forms so found, but a film with no such start may have missed as much."], "members": [{"member": "HfO2", "r²SCAN+rVV10": -0.33}, {"member": "ZrO2", "r²SCAN+rVV10": -0.43}, {"member": "Hf0.5Zr0.5O2", "r²SCAN+rVV10": -0.38}]}]}